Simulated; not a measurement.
{"formula": "SrBi2Ta2O9", "space_group": "Cmc2_1", "property": "a dopant's or impurity's charge states, levels and formation energy", "of": {"defect": "Al on Sr's site"}, "series": ["Guests on Sr's site in SrBi2Ta2O9 (Cmc2_1)", "Al on Sr's site in different crystals"], "results": {"r²SCAN": {"method": {"name": "r²SCAN supercell at one k-point, searched from several starting structures in PBEsol, corrected for its size, and set against HSE06's band edges, with the energies of the states that are stable or nearly so from a larger supercell of 252 atoms", "program": "VASP 6.6.1 for the supercells and the alignment of the band edges, and our DFT code for the host's permittivities, gap in HSE06 and competing phases, with our own scripts for the search, the relaxations and the size correction", "known_error": "As it's run here, 16 levels of single donors were 0.12 eV from measured ones on average, or 39% of their mean depth. It gave no value for 4 more, which may be the harder ones. The tests of the method as it's run here weren't blind: the calculation, and our rules for which values count, were refined after results on those cases had been seen, though nothing was fitted to them. With earlier builds and no larger supercell, a blind test missed our pass mark on 20 donors, whose depths were 0.15 eV from measured ones on average (75% of the mean depth). Formation energies were checked only for 8 interstitial 3d metals in Si, and were 0.43 eV (16%) from measured ones on average, and mostly too low.", "formation_energies": "They are VASP's, all raised by 0.04 eV, which is our DFT code's difference from it on single points at a charge of +1, each with its own elements. That is because VASP's PAW files here are lighter."}, "values": {"host_band_gap_in_HSE06_eV": 3.77, "stable_charges": [1, 0], "further_charges_may_be_stable": true, "transition_levels": [{"charges": "+1/0", "rests_on": "a hydrogen-like model with r²SCAN's band mass", "above_valence_band_eV": 3.77, "below_conduction_band_eV": 0.0, "kind": "shallow donor"}], "formation_energy_with_fermi_level_at_valence_band_top_eV": {"+1": -0.13, "0": 3.64}, "formation_energy_with_fermi_level_in_mid_gap_eV": 1.76, "growth_for_these_energies": {"favours_the_defect": "most", "chemical_potentials_from_elements_at_0_K_eV": {"Al": -4.91, "Sr": -5.01}, "in_equilibrium_with": ["elemental Bi", "solid BiTaO₄ from the Materials Project", "solid Bi₂Al₄O₉ from the Materials Project", "solid SrTa₂O₆ from the Materials Project"]}}, "bader_charges": {"method": "Bader's partition of r²SCAN's density in our DFT code, on VASP's structures and spins, in units of e. They are usually much smaller than formal charges.", "by_the_cell's_charge": {"+1": {"guest": 2.57, "atom_that_it_replaces": 1.63, "nearest_neighbours": [{"element": "O", "count": 5, "mean_charge": -1.47, "in_the_perfect_crystal": -1.34}]}}}, "second_code": {"method": "Our DFT code repeated the stable states in r²SCAN as single points on VASP's structures and spins, with its own PAW files and its own energies of the elements. It then searched each for a lower electronic state, with the spin free and the atoms held. The structures, the band edges, any change in a larger supercell and any hydrogen-like estimate are taken from the first calculation, so those aren't checked.", "formation_energy_from_the_elements_in_mid_gap": {"VASP_eV": 1.81, "dft_eV": 1.85, "difference_as_percent": 2.2}, "search_by_charge": {"+1": "It found no state more than 0.05 eV lower."}}}, "HSE06": {"method": {"name": "HSE06 supercell at one k-point, with the atoms relaxed from where r²SCAN left them after a search in PBEsol, and corrected for its size, with r²SCAN's changes of energy in a larger supercell of 252 atoms", "program": "Our DFT code, after the semilocal runs in VASP 6.6.1, with our own scripts for the search, the relaxations and the size correction", "known_error": "As it's run here, 19 levels of single donors were 0.10 eV from measured ones on average, or 32% of their mean depth. It gave no value for 1 more, which may be the harder ones. The tests of the method as it's run here weren't blind: the calculation, and our rules for which values count, were refined after results on those cases had been seen, though nothing was fitted to them. With an earlier build of VASP, no larger supercell and the atoms held, a blind test missed our pass mark on 20 donors, whose depths were 0.13 eV from measured ones on average (59% of the mean depth)."}, "values": {"host_band_gap_eV": 3.76, "stable_charges": [1, 0], "further_charges_may_be_stable": true, "transition_levels": [{"charges": "+1/0", "rests_on": "a hydrogen-like model with r²SCAN's band mass", "above_valence_band_eV": 3.76, "below_conduction_band_eV": 0.0, "kind": "shallow donor"}]}}, "DD-RSH-CAM": {"method": {"name": "DD-RSH-CAM supercell at one k-point, with the atoms relaxed from where r²SCAN left them after a search in PBEsol, and corrected for its size, with r²SCAN's changes of energy in a larger supercell of 252 atoms", "program": "Our DFT code, after the semilocal runs in VASP 6.6.1, with our own scripts for the search, the relaxations and the size correction", "known_error": "As it's run here, 20 levels of single donors were 0.15 eV from measured ones on average, or 50% of their mean depth, and mostly too deep. The tests of the method as it's run here weren't blind: the calculation, and our rules for which values count, were refined after results on those cases had been seen, though nothing was fitted to them. With an earlier build of VASP, no larger supercell and the atoms held, a blind test missed our pass mark on 17 donors, whose depths were 0.19 eV from measured ones on average (79% of the mean depth)."}, "values": {"stable_charges": null, "transition_levels": null}}}, "agreement": "The functionals r²SCAN and HSE06 agree that this defect can turn positive (a donor level), and that it is stable at a charge of +1 and 0. A level counts here however deep it is, and needn't dope the crystal. Further charges may be stable in each. The defect has no settled list of charges in DD-RSH-CAM. The one level that can be compared is (+1/0): r²SCAN and HSE06 make it shallow by the same hydrogen-like model, and differ by under 1% of the gap. Levels that aren't settled in DD-RSH-CAM are left out of this comparison, and may differ more. These results aren't independent: the hybrids start from r²SCAN's structures and spins, or from each other's, and try no other charge, and r²SCAN takes HSE06's band edges.", "formation_energy_from_the_elements_in_mid_gap": {"about": "The guest comes from its element at 0 K, and any atom that it replaces returns to its own, so no compound limits their chemical potentials. The Fermi level is in the middle of HSE06's gap, and each method has its own lowest charge there. The elements have r²SCAN's structures and magnetic orders in each method, but for weak moments and moves worth under 0.05 eV, and any change that r²SCAN found in a larger supercell is added in each. Unless it's noted otherwise, the r²SCAN and rev-vdW-DF2 values are VASP's, shifted by our DFT code's difference from it on single points in r²SCAN. The HSE06 value comes from the same code and supercells as its levels, with no dispersion forces. The rev-vdW-DF2 value comes from single points in VASP on r²SCAN's structures and spins, at each charge within 0.5 eV of the lowest in r²SCAN. HSE06's and rev-vdW-DF2's formation energies haven't been checked against measurements.", "r²SCAN": {"program": "VASP, shifted towards our DFT code", "charge": 1, "energy_eV": 1.85}, "HSE06": {"program": "our DFT code", "charge": 1, "energy_eV": 1.58, "by_charge_with_fermi_level_at_valence_band_top_eV": {"+1": -0.3}}, "rev-vdW-DF2": {"program": "VASP, shifted towards our DFT code", "charge": 1, "energy_eV": 1.99}, "agreement": {"on_the_sign": "they agree", "spread_eV": 0.41, "spread_as_percent_of_the_mean_size": 23}}, "explaining_quantities": {"about": "These are for the first supercell, and the charges that came out stable, except those whose energy is only an estimate. Each functional relaxes from the last one's structure, and stops once it's predicted to gain under 8 meV more (16 in r²SCAN, after its first step), so distances may be a few hundredths of an Å off its own minimum, or still the last one's. One k-point can split bonds that should be equal, by as much as 6% for a soft centre in a narrow gap, and so a splitting of that size doesn't show a real distortion. A guest's move off its site may be false too. Orbitals are Kohn–Sham ones at the supercell's one k-point, which misses the band edges, and count from that functional's own valence-band top with no correction for the cell's charge, so they aren't transition levels. The nearest atoms needn't all be bonded.", "host_band_edges_on_r²SCAN's_structure_with_the_mean_potentials_aligned": {"r²SCAN": {"valence_band_top_eV": 0.0, "conduction_band_bottom_eV": 2.92}, "HSE06": {"valence_band_top_eV": -0.57, "conduction_band_bottom_eV": 3.2}}, "host_static_permittivity_in_r²SCAN_principal_values": [65.8, 75.7, 85.4], "r²SCAN": {"moments_and_shares": "within VASP's atomic spheres", "nearest_atoms_of_the_replaced_atom_Å": {"O": [2.53, 2.58, 2.58, 2.61, 2.61, 2.7, 2.78, 2.78, 2.88, 3.0, 3.0, 3.03]}, "by_charge": {"+1": {"nearest_atoms_Å": {"O": [1.85, 1.89, 1.89, 1.89, 1.89, 3.21, 3.32, 3.62], "Ta": [2.75, 2.75], "Sr": [3.29, 3.31]}, "guest_off_its_site_Å": 1.2, "largest_move_of_a_host_atom_Å": 0.34, "the_cell's_moment_μB": 0, "highest_filled_orbital": {"eV": -0.02, "percent_on_the_guest": 0}, "lowest_empty_orbital": {"eV": 3.26, "percent_on_the_guest": 0}}}}, "HSE06": {"moments_and_shares": "Hirshfeld's and Voronoi's, in our DFT code", "nearest_atoms_of_the_replaced_atom_Å": {"O": [2.52, 2.58, 2.58, 2.59, 2.59, 2.69, 2.78, 2.78, 2.88, 2.96, 2.96, 3.04]}, "by_charge": {"+1": {"nearest_atoms_Å": {"O": [1.85, 1.87, 1.87, 1.88, 1.88, 3.22, 3.32], "Ta": [2.74, 2.74, 3.61], "Sr": [3.28, 3.31]}, "guest_off_its_site_Å": 1.21, "largest_move_of_a_host_atom_Å": 0.34, "the_cell's_moment_μB": 0, "highest_filled_orbital": {"eV": -0.01, "percent_on_the_guest": 0}, "lowest_empty_orbital": {"eV": 4.15, "percent_on_the_guest": 0}}}}}, "structure": {"host": {"relaxed_in": "r²SCAN", "relaxed_by": "our DFT code", "cell": {"a": 25.143, "b": 5.553, "c": 5.558}, "sites": [["Sr", "4a", 0, 0.2478, 0], ["Bi", "8b", 0.1999, 0.2819, 0.0875], ["Ta", "8b", 0.0833, 0.2521, 0.4973], ["O", "4a", 0, 0.2068, 0.4833], ["O", "8b", 0.0675, 0.4914, 0.7453], ["O", "8b", 0.0836, 0.0127, 0.2263], ["O", "8b", 0.1567, 0.317, 0.4776], ["O", "8b", 0.2503, 0.0204, 0.2961]], "starting_structure": "a measured one from the Crystallography Open Database"}, "defect_in_r²SCAN": {"supercell_vectors_Å": [[0.0, 0.0, -11.117], [0.0, 11.105, -5.558], [12.571, -2.776, 0.0]], "the_16_nearest_atoms_from_the_guest_by_charge_Å": {"+1": [["O", 0.0, 1.85, -0.08], ["O", 1.41, 0.14, 1.24], ["O", -1.41, 0.14, 1.24], ["O", 1.41, 0.03, -1.25], ["O", -1.41, 0.03, -1.25], ["Ta", 2.2, 1.65, -0.01], ["Ta", -2.2, 1.65, -0.01], ["O", 0.0, -1.49, 2.85], ["Sr", 0.0, 1.65, -2.84], ["Sr", 0.0, 1.65, 2.87], ["O", 0.0, -1.49, -2.97], ["O", -2.18, -2.56, 1.33], ["O", 2.18, -2.56, 1.33], ["Ta", 2.04, -1.19, 2.75], ["Ta", -2.03, -1.19, 2.75], ["Ta", 2.04, -1.2, -2.75]]}}}, "notes": {"on all the methods": ["Charges from +1 to −1 were calculated, in a supercell of 112 atoms whose images lie 11.1 Å apart. There, at one mean-value k-point, away from Γ, VASP relaxed 32 defect structures with PBEsol, and then, with r²SCAN, the best at each charge that the defect held. A relaxation stops, often at its first step in the second functional, once it is predicted to gain under 4 meV more in the first or 8 meV in the second (16 after its first step), and that gain is counted. One that runs out of steps may have up to 50 meV left. The size correction (after Kumagai and Oba) uses a static permittivity of 66 to 85 by axis. Of the structures in PBEsol, 12 began from random distortions, at a charge of +1. Where PBEsol left other forms near the best there, the lowest few were relaxed in r²SCAN too. That stage, with its finds carried to nearby charges, lowered the first supercell's own state by 0.06 eV at +1.", "Every value leaves out spin–orbit coupling, which in r²SCAN narrows the host's gap by 0.02 eV (1%).", "The host was relaxed with its symmetry kept. On a coarser k-mesh that both codes took, VASP's gap with the supercell's PAW files differs from our DFT code's in HSE06 by −0.061 eV (−1.6%), and in DD-RSH-CAM by −0.062 eV (−1.4%). The conduction-band bottom is set by our DFT code's gap, so depths below it from VASP's cells would change by as much against VASP's own.", "DD-RSH-CAM's share of exact exchange comes from the electronic permittivity in r²SCAN, and wasn't made self-consistent. Fitted to the screening in the random-phase approximation on r²SCAN's bands, its inverse range is 1.40 Å⁻¹.", "The search can still miss a lower structure. In 91 settled defects of a random sample, twelve further random starting structures at each charge that they held lowered the least energy at some Fermi level by over 0.1 eV in 11, in r²SCAN's first supercell. The median of those falls was 0.4 eV (17% of the gap), and the largest 1.9 eV. Counting unstable charges too, 27 of 424 states fell by over 0.1 eV. This record's values include no such further random structures.", "At a charge of +1, the stage with random starts replaced the search's earlier state, for a gain of under 0.5 eV. That earlier state didn't go on to any larger supercell or hybrid, where it could be the lower. ", "To scale any error here, 0.1 eV is 2.7% of this crystal's gap in HSE06. The tests and other runs of ours that the methods' notes cite mostly used earlier builds of the programs."], "on r²SCAN": ["Aligned by the mean electrostatic potential, HSE06's valence-band top lies 0.57 eV below r²SCAN's, and its conduction-band bottom 0.28 eV above r²SCAN's, whose gap is 2.92 eV with the supercell's settings. Unless it is said below, a deep level stays put while those edges move, so its depth changes by that edge's shift.", "With r²SCAN, VASP also relaxed the states that are stable or nearly so in a larger supercell, of 252 atoms whose images lie 15.1 Å apart, and corrected them likewise. That changed their energies by +0.02 eV at +1. The results include those changes, while the structures are the first cell's. Any other charge takes the change of the nearest one that was repeated. Counting from the valence-band top, the first cell alone gave (+1/0) shallow, under 0.01 eV from the conduction-band bottom by a hydrogen-like model.", "The level (+1/0) is shallow: no deeper state of its electron was found by a search that began in PBEsol, and a hydrogen-like model with a calculated band mass of 0.54 free-electron masses binds it by under 0.01 eV.", "At a charge of +1, it has 5 O at 1.85 to 1.89 Å, where Sr had 12 O at 2.53 to 3.03 Å (of which 7 O are now 3.21 to 3.81 Å away), and lies 1.2 Å off the site.", "At a charge of −1 the extra electrons spread widely from each of the search's usual starting structures that settled in PBEsol, whose conduction band lies too low. So four distorted starting structures were relaxed again at a k-point where that band lies 0.65 eV higher. None gave a settled structure with those electrons localised in the gap. A DX centre isn't ruled out.", "O₂ is taken as no richer than at 1000 K and 1 bar, and all else is at 0 K. With the Fermi level less than 0.13 eV above the valence-band top its energy is below zero, so it would form until it had pushed the Fermi level back.", "In such a compound of Bi and Ta, HSE06's gap may be too wide as well as too narrow, and the levels' depths err with it. The edges' error also passes into the formation energies of charged states, and of those with a shallow or localised carrier.", "The chemical potentials rest on energies at 0 K in r²SCAN, by our DFT code, of the elements, the host and any competing phases, each relaxed within its symmetry and searched for lower magnetic states in small cells. Those phases were picked from lists of known and predicted crystals by earlier calculations and learned potentials' estimates, so one may have been missed. Unmeasured cells that seem to be only the host with a little of the guest weren't counted.", "Only the nearest neighbours are listed, so longer bonds may be left out."], "on HSE06": ["Our DFT code then relaxed the perfect cell and two of the defect's structures in HSE06, on the same lattice. The perfect cell's atoms moved by up to 0.07 Å, which gained 0.29 eV, and the defect's structures were given the same moves beforehand. The valence-band top and the gap of 3.76 eV are HSE06's by our DFT code for the crystal's own cell, whose atoms were relaxed likewise, but on a k-mesh and with its symmetry kept. That narrowed the gap by 0.01 eV.", "At each structure's end our DFT code searched for a lower electronic state, with the net spin free. The atoms were held in that search, so it can miss a state that is lower only once they have moved. For the states that count it found none more than 0.03 eV lower.", "With r²SCAN, VASP also relaxed the states that are stable or nearly so in a larger supercell, of 252 atoms whose images lie 15.1 Å apart, and corrected them likewise. That changed their energies by +0.02 eV at +1. HSE06 wasn't run in that cell, and its energies at those charges are given the same changes. Any other charge takes the change of the nearest one that was repeated.", "As the Fermi level rises through the gap, the defect's charge goes from +1 to 0. (+1/0) is shallow: no deeper state of its electron was found, and a hydrogen-like model with a calculated band mass of 0.54 free-electron masses binds it by under 0.01 eV. No negative state was found to be stable in the gap.", "Counting from the valence-band top, the study from r²SCAN's energies, in HSE06's gap of 3.77 eV on r²SCAN's structure, has (+1/0) shallow, under 0.01 eV from the conduction-band bottom by a hydrogen-like model.", "At a charge of +1, it has 5 O at 1.85 to 1.88 Å, where Sr had 12 O at 2.52 to 3.04 Å (of which 7 O are now 3.22 to 3.78 Å away), and lies 1.2 Å off the site.", "In HSE06 some of the charge is in a band at a charge of 0, so that state is left out.", "The defect's own relaxation in HSE06 gained 0.03 eV at +1.", "At a charge of −1 the extra electrons spread widely from each of the search's usual starting structures that settled in PBEsol, whose conduction band lies too low. So four distorted starting structures were relaxed again at a k-point where that band lies 0.65 eV higher. None gave a settled structure with those electrons localised in the gap. A DX centre isn't ruled out.", "These further numbers aren't settled. A state at a charge of 0 isn't counted, since some of the charge is in a band. If it is counted, then by HSE06's own states, at +1 and 0, (+1/0) lies 0.38 eV inside the conduction band. The energy of so spread an electron depends on the cell. At its one k-point, the perfect crystal's lowest empty level lies 0.36 eV above the conduction-band bottom, and the electron gains up to 0.08 eV by exchange with itself.", "A shallow level's depth isn't the hybrid's own, since the model takes the mass and permittivity that the study in r²SCAN used. In such a compound of Bi and Ta, HSE06's gap may be too wide as well as too narrow, and the levels' depths err with it.", "Only the nearest neighbours are listed, so longer bonds may be left out."], "on DD-RSH-CAM": ["Our DFT code then relaxed the perfect cell and two of the defect's structures in DD-RSH-CAM, on the same lattice. The perfect cell's atoms moved by up to 0.13 Å, which gained 1.07 eV, and the defect's structures were given the same moves beforehand. The valence-band top and the gap of 4.43 eV are DD-RSH-CAM's by our DFT code for the crystal's own cell, whose atoms were relaxed likewise, but on a k-mesh and with its symmetry kept. That narrowed the gap by 0.03 eV. DD-RSH-CAM's share of exact exchange falls from 100% at short range to 19% at long range, which is the inverse of the crystal's electronic permittivity, and is half way between at 0.3 Å. Where a band edge is made of d levels whose shell isn't full, DD-RSH-CAM's gap can be far too wide: by 1 to 3 eV in the monoxides from MnO to NiO (Liu et al., 2020, J. Phys.: Condens. Matter 32, 015502). In our tests it is 0.7 eV too wide in TiO₂, whose shell is empty, and in LiCoO₂, whose cobalt has no moment, it is 6.5 eV where HSE06 gives 4.2.", "At each structure's end our DFT code searched for a lower electronic state, with the net spin free. The atoms were held in that search, so it can miss a state that is lower only once they have moved. For the states that count it found none more than 0.03 eV lower.", "With r²SCAN, VASP also relaxed the states that are stable or nearly so in a larger supercell, of 252 atoms whose images lie 15.1 Å apart, and corrected them likewise. That changed their energies by +0.02 eV at +1. DD-RSH-CAM wasn't run in that cell, and its energies at those charges are given the same changes. Any other charge takes the change of the nearest one that was repeated.", "Its levels in DD-RSH-CAM aren't settled, since not every run finished soundly.", "Counting from the valence-band top, the study from r²SCAN's energies, in HSE06's gap of 3.8 eV, has (+1/0) shallow, under 0.01 eV from the conduction-band bottom by a hydrogen-like model.", "These further numbers aren't settled. DD-RSH-CAM has only a state at a charge of +1, and so no level."]}, "run_times": ["HSE06 single point, with a search for lower states, in our DFT code (112 atoms): 26 s on one H200.", "HSE06 relaxation, with a search for lower states, in our DFT code (112 atoms): 28 s on one H100.", "HSE06 band edges of the host in our DFT code (28 atoms): 61 s on 16 vCPUs (AMD EPYC).", "HSE06 relaxation of the host's own cell in our DFT code (28 atoms): 318 s on 8 vCPUs (AMD EPYC).", "HSE06 band edges of the host in our DFT code (28 atoms): 111 s on 8 vCPUs (AMD EPYC).", "HSE06 relaxation, with a search for lower states, in our DFT code, 2 runs (112 atoms): 4,616 to 17,000 s each on 8 vCPUs (Intel Xeon).", "DD-RSH-CAM single point, with a search for lower states, in our DFT code (112 atoms): 41 s on one H200.", "DD-RSH-CAM relaxation, with a search for lower states, in our DFT code (112 atoms): 42 s on one H100.", "DD-RSH-CAM band edges of the host in our DFT code (28 atoms): 129 s on 16 vCPUs (AMD EPYC).", "DD-RSH-CAM relaxation of the host's own cell in our DFT code (28 atoms): 524 s on 8 vCPUs (AMD EPYC).", "DD-RSH-CAM band edges of the host in our DFT code (28 atoms): 783 s on 8 vCPUs (Intel Xeon).", "DD-RSH-CAM relaxation, with a search for lower states, in our DFT code (112 atoms): 3,964 s on 8 vCPUs (AMD EPYC).", "DD-RSH-CAM relaxation, with a search for lower states, in our DFT code, which ended unfinished: 21,693 s on 8 vCPUs (Intel Xeon).", "HSE06 single point of a reference in our DFT code, 2 runs (1 atoms): 11 to 17 s each on 8 vCPUs (AMD EPYC).", "r²SCAN single point, with a search for lower states, in our DFT code, 2 runs (112 atoms): 124 to 142 s each on 8 vCPUs (AMD EPYC).", "r²SCAN single point of a reference in our DFT code, 2 runs (1 atoms): 3 s each on 8 vCPUs (AMD EPYC)."]}